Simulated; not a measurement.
{"subject": "Diffusion of one Sb adatom on Mo(211)", "series": ["Adatoms on Mo(211), in which the adatom changes", "Sb adatoms on metals' bcc (211) faces, in which the substrate's metal changes"], "substrate": "The cell has Mo₈₄ and one adatom, in 10.89 × 13.34 Å at 90°, and is 23.2 Å high. It was cut from the bcc crystal (a = 3.143 Å in r²SCAN+rVV10), with close-packed rows along x, and its lowest 36 atoms are held. The clean slab was relaxed in each semilocal method, also from one random shake, which found nothing lower by over 0.02 eV. No other reconstruction was tried, whatever the real face does.", "method": {"r²SCAN+rVV10": "Plane-wave PAW in the DFT code, with a cutoff of 450 eV (the middle of a smooth one), 3 × 3 k-points centred on Γ, Gaussian smearing of 0.15 eV extrapolated to zero, and a dipole correction. Sites and saddles were run without spin, unless a test of each found a lower magnetic state. Each site and saddle is converged to 0.03 eV/Å on DFT's own forces, and each saddle's DFT curvature along its path is negative or nearly zero, unless a doubt says otherwise. Forces had an SCF tolerance of 1e-6 eV an atom, which is looser than the default. Each energy had the default, and the program's search for lower electronic states. In a magnetic slab that search keeps the order of the slab's moments.", "PBEsol": "Converged in the same way at its own lattice constant (-0.4%), with a cutoff of 420 eV. Its points began at r²SCAN+rVV10's, and it had no search of its own for other sites or paths.", "RPBE": "Converged in the same way at its own lattice constant (+1.0%), with a cutoff of 420 eV. Its points began at r²SCAN+rVV10's, and it had no search of its own for other sites or paths.", "search": "The learned potential PET-MAD-S v1.6.0 and then PET-OMAD-S v1.0.0, corrected to this case's 30 r²SCAN+rVV10 points, proposed the structures. From 9 unlike places it found 1 site and traced 2 paths between sites, and 4 exchanges with one surface atom, of which DFT followed the lowest if it came within about 0.6 eV of the hops. Every energy here is DFT's, but which sites a saddle joins, and the stability of each point in other directions, rest on that corrected potential.", "left_out": "The energies have no zero-point or thermal part, and no spin–orbit coupling. The cell is neutral, and the surface has no defects but those named."}, "known_errors": ["Against 87 measured barriers on flat faces, mostly of metals, r²SCAN+rVV10's median error is 26% (0.08 eV), more often too high than too low, which misses our mark of 20%. Between cases that share an adatom or a substrate and differ by over 0.1 eV, it has the right order in 169 of 186 pairs, with a mean error of 47% of the mean difference. The measurements have errors too, and those of different laboratories sometimes differ severalfold. On the 67 that all three have, the median errors are 25% in r²SCAN+rVV10, 26% in PBEsol and 19% in RPBE.", "Against 26 measured adsorption energies of metal atoms, nearly all on metals, r²SCAN+rVV10's median error is 26% (0.53 eV; always guessing the measured median gives 15%), and it binds too strongly in 21. That misses our mark of 10%.", "A harder search from other starts, begun on another potential, was made for 24 random cases of this sort. It changed none of 31 barriers by over 0.03 eV, and 2 more had a value in only one of the searches. Rearranged structures are only met by chance, and it met one over 0.1 eV below the usual search's lowest in 1 of those cases. In one its lowest site was 1.6 eV (20%) higher.", "In 15 random cases on flat metals, two more layers with a finer k-mesh and more vacuum changed barriers by a mean of 0.01 eV (2% of their mean size) and at most 0.03 eV, and adsorption energies by a mean of 0.04 eV (1% or less of their mean size) and at most 0.14 eV. In 1 case the larger cell gave no barrier. In one more the two cells' lowest sites were unlike structures, 2.8 eV apart.", "In 11 random cases on flat metals, a wider cell changed barriers by a mean of 0.01 eV (3% of their mean size) and at most 0.07 eV, and adsorption energies by a mean of 0.04 eV (1% of their mean size) and at most 0.11 eV. In one more the two cells' lowest sites were unlike structures, 1.1 eV apart."], "meanings": "An adsorption energy is from the clean slab and the free atom, and is negative where the atom binds. A barrier for hopping is the highest saddle on the lowest route that was found from the adatom's lowest site to a copy of it, less that site's energy. A structure counts as rearranged, and not as a site, if an atom of the slab has left its place, or if the adatom lies over 2 Å below where it would touch the slab from above (by covalent radii). In an exchange the adatom takes a surface atom's place, and that atom becomes the adatom. Its barrier also counts from the lowest site.", "doubts": ["Some of these results are doubtful; see the notes after them."], "energies_eV": {"barrier for hopping, in the easiest direction": {"r²SCAN+rVV10": 0.528, "PBEsol": 0.493, "RPBE": 0.442}, "barrier for hopping, in any other direction": {"r²SCAN+rVV10": 1.571, "PBEsol": 1.607, "RPBE": 1.324}, "barrier for exchange with a surface atom": {"r²SCAN+rVV10": 1.728, "PBEsol": 1.665, "RPBE": 1.527}, "adsorption energy": {"r²SCAN+rVV10": -5.331, "PBEsol": -5.504, "RPBE": -4.473}, "energy after an exchange, from the adatom's lowest site": {"r²SCAN+rVV10": 1.389}}, "agreement_between_methods": ["The barrier for hopping spans 0.086 eV among these 3 methods, or 18% of their mean size.", "The adsorption energy spans 1.031 eV among these 3 methods, or 20% of their mean size.", "Of the easiest hop and exchange, the easiest hop is lower in r²SCAN+rVV10, PBEsol and RPBE.", "They agree on the sign of each energy that more than one of them gives."], "rates_per_second": {"about": "At 25, 100, 250 and 400 °C, for crossing one copy of that saddle from the site that its barrier counts from, by transition-state theory with no tunnelling or recrossing. Every method takes r²SCAN+rVV10's prefactors, which treat the adatom alone, on a held slab, as a quantum harmonic oscillator. The prefactors haven't been checked against measurements, and an error of 0.1 eV in a barrier changes a rate 49-fold at 25 °C and 5.6-fold at 400 °C.", "hopping, in the easiest direction": {"prefactor": "1.8e12, 1.8e12, 1.8e12, 1.8e12 (from vibrations of 1.9, 3.1 and 4.3 THz at the site, and 3.3 and 4.2 THz across the saddle)", "r²SCAN+rVV10": "2.1e3, 1.3e5, 1.4e7, 2.0e8", "PBEsol": "8.2e3, 3.9e5, 3.1e7, 3.6e8", "RPBE": "6.0e4, 1.9e6, 9.7e7, 8.6e8", "fastest_over_slowest": "28, 15, 6.7, 4.4"}, "hopping, in any other direction": {"prefactor": "1.9e12, 1.9e12, 1.9e12, 1.9e12 (from vibrations of 1.9, 3.1 and 4.3 THz at the site, and 2.7 and 4.9 THz across the saddle)", "r²SCAN+rVV10": "5.2e-15, 1.1e-9, 1.4e-3, 3.2e0", "PBEsol": "1.3e-15, 3.7e-10, 6.1e-4, 1.7e0", "RPBE": "7.8e-11, 2.4e-6, 3.3e-1, 2.3e2", "fastest_over_slowest": "6.1e4, 6.6e3, 5.3e2, 1.3e2"}, "exchange with a surface atom": {"prefactor": "1.8e12, 1.8e12, 1.8e12, 1.8e12 (assumed to be that for hopping in the easiest direction, so these rates may be tenfold off or more)", "r²SCAN+rVV10": "1.1e-17, 8.1e-12, 4.0e-5, 2.0e-1", "PBEsol": "1.3e-16, 5.7e-11, 1.6e-4, 6.0e-1", "RPBE": "2.7e-14, 4.2e-9, 3.4e-3, 6.5e0", "fastest_over_slowest": "2.5e3, 5.2e2, 86, 32"}}, "routes_in_r²SCAN+rVV10": {"barrier for hopping, in the easiest direction": "The route runs along the close-packed rows. On the corrected potential the route has 1 move, of 2.7 Å, and advances by (2.7, 0.0) Å.", "barrier for hopping, in any other direction": "The route runs across the close-packed rows. On the corrected potential the route has 1 move, of 4.5 Å, and advances by (0.0, -4.5) Å.", "barrier for exchange with a surface atom": "On the corrected potential the Mo atom that is pushed out ends 5.4 Å from where the adatom was, across the close-packed rows."}, "sites_and_saddles_in_r²SCAN+rVV10": {"lowest site": {"nearest_neighbours_A": "1 Mo at 2.77, 2 Mo at 2.87, 2 Mo at 3.13, 1 Mo at 3.14", "height_over_the_clean_slab's_outermost_atom_A": 1.45, "most_displaced_atom_of_the_slab": "Mo, by 0.11 Å", "adatom's_Bader_charge_e": -0.57, "adatom's_Hirshfeld_moment_muB": 0.0, "cell's_moment_muB": 0.13, "change_in_the_work_function_eV": 0.13, "atoms_around_the_adatom_A": "Sb 0.00 0.00 0.00; Mo 0.84 0.00 -2.64; Mo -1.03 -2.25 -1.45; Mo -1.03 2.25 -1.45; Mo 1.75 -2.17 -1.41; Mo 1.75 2.17 -1.41; Mo -1.93 0.00 -2.48"}, "saddle of the hop in the easiest direction": {"energy_over_the_lowest_site_eV": 0.528, "nearest_neighbours_A": "2 Mo at 2.78, 1 Mo at 2.79", "height_over_the_clean_slab's_outermost_atom_A": 1.58, "most_displaced_atom_of_the_slab": "Mo, by 0.08 Å", "adatom's_Bader_charge_e": -0.47, "adatom's_Hirshfeld_moment_muB": 0.01, "cell's_moment_muB": 0.54, "change_in_the_work_function_eV": 0.14, "adatom's_rough_share_of_the_motion_along_the_path": 0.92, "atoms_around_the_adatom_A": "Sb 0.00 0.00 0.00; Mo 0.46 2.25 -1.56; Mo 0.46 -2.25 -1.56; Mo -0.49 0.00 -2.75; Mo 2.23 0.00 -2.67; Mo -2.25 -2.19 -1.56; Mo -2.25 2.20 -1.56; Mo 3.16 2.23 -1.57; Mo 3.16 -2.23 -1.58; Mo -3.22 0.00 -2.68"}, "saddle of the hop in another direction": {"energy_over_the_lowest_site_eV": 1.571, "nearest_neighbours_A": "1 Mo at 2.67, 1 Mo at 2.68", "height_over_the_clean_slab's_outermost_atom_A": 2.29, "most_displaced_atom_of_the_slab": "Mo, by 0.08 Å", "adatom's_Bader_charge_e": -0.42, "adatom's_Hirshfeld_moment_muB": 0.01, "cell's_moment_muB": 0.39, "change_in_the_work_function_eV": 0.27, "adatom's_rough_share_of_the_motion_along_the_path": 0.99, "atoms_around_the_adatom_A": "Sb 0.00 0.00 0.00; Mo 1.42 0.00 -2.26; Mo -1.44 0.00 -2.25; Mo 0.41 2.21 -3.38; Mo 0.41 -2.21 -3.38; Mo 4.04 0.00 -2.28; Mo -4.07 0.00 -2.27; Mo -2.33 2.23 -3.39; Mo -2.33 -2.23 -3.39"}, "saddle of the exchange": {"energy_over_the_lowest_site_eV": 1.728, "nearest_neighbours_A": "1 Mo at 2.79, 1 Mo at 2.86, 1 Mo at 2.87, 1 Mo at 3.05, 1 Mo at 3.10", "height_over_the_clean_slab's_outermost_atom_A": 1.2, "most_displaced_atom_of_the_slab": "Mo, by 1.43 Å, with its neighbours 1 Mo at 2.40, 1 Mo at 2.45, 1 Mo at 2.69 Å", "adatom's_Bader_charge_e": -0.59, "adatom's_Hirshfeld_moment_muB": 0.0, "cell's_moment_muB": 0.27, "change_in_the_work_function_eV": 0.08, "adatom's_rough_share_of_the_motion_along_the_path": 0.31, "atoms_around_the_adatom_A": "Sb 0.00 0.00 0.00; Mo -1.27 0.74 -2.37; Mo 1.52 0.68 -2.32; Mo 0.13 -2.80 -0.65; Mo 2.41 -1.47 -1.16; Mo -0.26 2.86 -1.18; Mo -2.76 -1.49 -1.24; Mo 0.55 -1.55 -3.52; Mo 2.49 2.92 -1.20"}, "end of the exchange": {"energy_over_the_lowest_site_eV": 1.389, "nearest_neighbours_A": "1 Mo at 2.80, 1 Mo at 2.81, 1 Mo at 2.83, 1 Mo at 2.88, 1 Mo at 2.97, 1 Mo at 2.98, 1 Mo at 3.05", "height_over_the_clean_slab's_outermost_atom_A": 0.45, "most_displaced_atom_of_the_slab": "Mo, by 2.85 Å, with its neighbours 1 Mo at 2.39, 1 Mo at 2.42, 1 Mo at 2.84, 1 Mo at 2.85 Å", "place": "in the place of the atom that it pushed out", "adatom's_Bader_charge_e": -0.55, "adatom's_Hirshfeld_moment_muB": 0.0, "cell's_moment_muB": 0.45, "change_in_the_work_function_eV": -0.09, "atoms_around_the_adatom_A": "Sb 0.00 0.00 0.00; Mo -1.01 2.10 -1.57; Mo -2.77 -0.16 -0.47; Mo 2.79 -0.24 -0.46; Mo 0.94 -2.65 0.63; Mo 0.82 -0.19 -2.84; Mo -0.98 -2.41 -1.46; Mo 1.75 1.99 -1.50; Mo -1.89 -0.19 -2.79; Mo 1.78 -2.43 -1.60"}}, "clean_surface": {"work_function_eV": {"r²SCAN+rVV10": 4.17, "PBEsol": 4.17, "RPBE": 3.91}, "top_layer's_d_band_centre_from_the_Fermi_level_eV": {"r²SCAN+rVV10": {"Mo": -0.21}}, "largest_Hirshfeld_moment_of_an_atom_muB": {"r²SCAN+rVV10": 0.22, "PBEsol": 0.0, "RPBE": 0.0}}, "free_atom": {"moment_muB": {"r²SCAN+rVV10": 3.0, "PBEsol": 3.0, "RPBE": 3.0}}, "notes_on_the_results": {"doubts": ["The clean slab is magnetic in r²SCAN+rVV10 (up to 0.22 μB on an atom), but not in PBEsol and RPBE. That magnetism may be an error of the functional, which its values then carry."]}, "run_times": ["r²SCAN+rVV10 relaxation of a bulk metal in the DFT code (1 atoms): 9 s on 8 vCPUs (AMD EPYC).", "r²SCAN+rVV10 relaxation of a clean slab (84 atoms): 2,131 s on 16 vCPUs (AMD EPYC).", "search for sites and paths on the learned potential PET-MAD-S v1.6.0 (85 atoms): 341 s on 8 vCPUs (AMD EPYC).", "r²SCAN+rVV10 single points that steer the search in the DFT code, 5 runs (85 atoms): 11 to 26 s each on one H100.", "search for sites and paths on the learned potential PET-OMAD-S v1.0.0, corrected to the DFT points so far, 3 runs (85 atoms): 182 to 399 s each on 8 vCPUs (AMD EPYC, Intel Xeon).", "r²SCAN+rVV10 points that settle a minimum, and its search for lower states, in the DFT code, 2 runs (85 atoms): 109 to 140 s each on one H100.", "r²SCAN+rVV10 points that settle a saddle, and its search for lower states, in the DFT code, 3 runs (85 atoms): 116 to 166 s each on one H100.", "r²SCAN+rVV10 single point of a clean slab, with the search for lower states, in the DFT code (84 atoms): 2,612 s on 16 vCPUs (AMD EPYC).", "r²SCAN+rVV10 states of a free atom in the DFT code (1 atoms): 40 s on 8 vCPUs (AMD EPYC).", "r²SCAN+rVV10 single points for the adatom's vibrations in the DFT code, 3 runs (85 atoms): 61 to 68 s each on one H100.", "PBEsol relaxation of a bulk metal in the DFT code (1 atoms): 7 s on 8 vCPUs (AMD EPYC).", "PBEsol relaxation of a clean slab, 2 runs (84 atoms): 53 to 301 s each on 16 vCPUs (AMD EPYC).", "PBEsol single point of a clean slab, with the search for lower states, in the DFT code (84 atoms): 290 s on 16 vCPUs (AMD EPYC).", "PBEsol states of a free atom in the DFT code (1 atoms): 12 s on 8 vCPUs (AMD EPYC).", "PBEsol points that settle a minimum, and its search for lower states, in the DFT code (85 atoms): 34 s on one H100.", "PBEsol points that settle a saddle, and its search for lower states, in the DFT code, 3 runs (85 atoms): 32 to 84 s each on one H100.", "RPBE relaxation of a bulk metal in the DFT code (1 atoms): 7 s on 8 vCPUs (AMD EPYC).", "RPBE relaxation of a clean slab, 2 runs (84 atoms): 43 to 375 s each on 16 vCPUs (AMD EPYC).", "RPBE single point of a clean slab, with the search for lower states, in the DFT code (84 atoms): 322 s on 16 vCPUs (AMD EPYC).", "RPBE states of a free atom in the DFT code (1 atoms): 14 s on 8 vCPUs (AMD EPYC).", "RPBE points that settle a minimum, and its search for lower states, in the DFT code (85 atoms): 32 s on one H100.", "RPBE points that settle a saddle, and its search for lower states, in the DFT code, 3 runs (85 atoms): 38 to 46 s each on one H100."]}